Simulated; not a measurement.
{"material": "amorphous LuTaO₄ on GaN", "family": "amorphous insulators on GaN and silicon carbide", "design": {"channel": "GaN", "host": "Lu", "guest": "Ta", "share": 0.5, "nitrogen": 0}, "what": "one periodic stack of amorphous LuTaO₄ and GaN(0001), with two interfaces", "formula": "Ga120Lu17Ta17H18N120O77", "method": "Quenched from the melt with the learned potential PET-MAD, and partly relaxed in r²SCAN with the channel's inner planes held. The barriers use this stack's line-up, HSE06 edges for the channel, and dielectric-dependent PBE0 edges for the vibrating glass. The channel is two mirrored halves, whose backs are capped with hydrogen and face each other across a gap.", "check_against_measurements": {"summary": "Barriers for holes were compared with 18 photoemission values from three groups, mostly of simple oxides on GaN. A change of insulator within one group's values was 0.63 eV off, against 1.03 eV for predicting no change, but among the metal oxides alone it was hardly better than predicting no change. Barriers for electrons failed the same check (1.6 eV off, no better than no change), and oxynitrides, the interface's own dipole and the other properties are unchecked.", "properties": {"barrier for holes": {"bar": "missed, with an error in a change of 0.63 eV, where 0.5 was allowed and predicting no change gives 1.03", "least_change_taken_as_resolved": "0.65 eV"}}, "failed": {"barrier for electrons": "an error in a change of 1.63 eV, against a bar of 0.50 and 1.60 for predicting no change"}}, "known_limit": "Against 12 measured cases on GaN and SiC, ten of this method's conduction edges were within about 0.8 eV, as often high as low. MgO's was about 3 eV too low, and that of an oxide of Al and Ti 1.5 eV too high. So a change in the barrier for electrons between insulators was no better than predicting none.", "caveats": ["By our own rule, a cell is partly crystallised if its cations' strongest Bragg peak is over half a perfect crystal's. Glassy ones have 0.15 to 0.4 of it, and some lie between.", "The hybrid's gaps of these glasses can miss those of real films by about 2 eV either way. Silica's is 9.9 eV against a measured 8.9 (Afanas'ev and Stesmans, 2000), and MgO's barriers on GaN are 2.3 eV for holes and 0.1 for electrons, against a measured 1.2 and 2.8 (Supardan and colleagues, 2019)."], "against_photoemission": "This very pair wasn't compared. In the check's Ta₂O₅ on GaN, the insulator's conduction edge over the channel's valence edge is 0.78 eV above one group's measured value, and the barrier for holes is 0.44 eV above one group's measured value. This design may miss by another amount.", "quench_ps": 13.8, "partly_crystallised": false, "strongest_bragg_peak_of_the_cations": 0.265, "barriers_ev": {"electrons": 1.57, "holes": 1.245}, "r2scan_gap_at_one_k_point_ev": 2.338, "largest_force_left_ev_angstrom": 0.105, "structure_from_learned_potential": {"lattice_angstrom": [[9.567, 5.524, 0.0], [-9.567, 5.524, 0.0], [0.0, 0.0, 44.964]], "sites_fractional": [["Ga", 0.986, 0.5028, 0.6212], ["Ga", 0.1601, 0.8372, 0.6245], ["Ga", 0.9936, 0.002, 0.6229], ["Ga", 0.1531, 0.332, 0.6245], ["Ga", 0.3213, 0.6688, 0.6241], ["Ga", 0.3226, 0.1671, 0.6249], ["Ga", 0.4862, 0.4996, 0.6256], ["Ga", 0.6563, 0.8357, 0.6209], ["Ga", 0.4964, 0.0095, 0.6255], ["Ga", 0.6586, 0.3405, 0.6224], ["Ga", 0.822, 0.6752, 0.6247], ["Ga", 0.8246, 0.1674, 0.6228], ["N", 0.1567, 0.6702, 0.6091], ["N", 0.3274, 0.0035, 0.6099], ["N", 0.1591, 0.17, 0.6097], ["N", 0.3208, 0.5003, 0.6108], ["N", 0.4888, 0.8377, 0.6101], ["N", 0.4865, 0.3346, 0.61], ["N", 0.6526, 0.6646, 0.6098], ["N", 0.8271, 0.0008, 0.6087], ["N", 0.6614, 0.1725, 0.6097], ["N", 0.822, 0.509, 0.6085], ["N", 0.9928, 0.8352, 0.6102], ["N", 0.9904, 0.3348, 0.609], ["Ga", 0.1658, 0.6677, 0.5661], ["Ga", 0.3329, 0.0005, 0.5667], ["Ga", 0.1665, 0.1674, 0.5663], ["Ga", 0.3319, 0.4999, 0.5669], ["Ga", 0.4977, 0.8341, 0.5664], ["Ga", 0.4976, 0.3334, 0.5666], ["Ga", 0.6649, 0.6652, 0.5663], ["Ga", 0.8332, 0.0003, 0.5656], ["Ga", 0.6657, 0.167, 0.5663], ["Ga", 0.8317, 0.5014, 0.5658], ["Ga", 0.9993, 0.833, 0.5665], ["Ga", 0.9993, 0.3333, 0.566], ["N", 0.0, 0.5, 0.552], ["N", 0.1667, 0.8333, 0.552], ["N", 0.0, 0.0, 0.552], ["N", 0.1667, 0.3333, 0.552], ["N", 0.3333, 0.6667, 0.552], ["N", 0.3333, 0.1667, 0.552], ["N", 0.5, 0.5, 0.552], ["N", 0.6667, 0.8333, 0.552], ["N", 0.5, 0.0, 0.552], ["N", 0.6667, 0.3333, 0.552], ["N", 0.8333, 0.6667, 0.552], ["N", 0.8333, 0.1667, 0.552], ["Ga", 0.0, 0.5, 0.5085], ["Ga", 0.1667, 0.8333, 0.5085], ["Ga", 0.0, 0.0, 0.5085], ["Ga", 0.1667, 0.3333, 0.5085], ["Ga", 0.3333, 0.6667, 0.5085], ["Ga", 0.3333, 0.1667, 0.5085], ["Ga", 0.5, 0.5, 0.5085], ["Ga", 0.6667, 0.8333, 0.5085], ["Ga", 0.5, 0.0, 0.5085], ["Ga", 0.6667, 0.3333, 0.5085], ["Ga", 0.8333, 0.6667, 0.5085], ["Ga", 0.8333, 0.1667, 0.5085], ["N", 0.1667, 0.6667, 0.4942], ["N", 0.3333, 1.0, 0.4942], ["N", 0.1667, 0.1667, 0.4942], ["N", 0.3333, 0.5, 0.4942], ["N", 0.5, 0.8333, 0.4942], ["N", 0.5, 0.3333, 0.4942], ["N", 0.6667, 0.6667, 0.4942], ["N", 0.8333, 1.0, 0.4942], ["N", 0.6667, 0.1667, 0.4942], ["N", 0.8333, 0.5, 0.4942], ["N", 0.0, 0.8333, 0.4942], ["N", 1.0, 0.3333, 0.4942], ["Ga", 0.1667, 0.6667, 0.4507], ["Ga", 0.3333, 1.0, 0.4507], ["Ga", 0.1667, 0.1667, 0.4507], ["Ga", 0.3333, 0.5, 0.4507], ["Ga", 0.5, 0.8333, 0.4507], ["Ga", 0.5, 0.3333, 0.4507], ["Ga", 0.6667, 0.6667, 0.4507], ["Ga", 0.8333, 1.0, 0.4507], ["Ga", 0.6667, 0.1667, 0.4507], ["Ga", 0.8333, 0.5, 0.4507], ["Ga", 0.0, 0.8333, 0.4507], ["Ga", 1.0, 0.3333, 0.4507], ["N", 0.0, 0.5, 0.4365], ["N", 0.1667, 0.8333, 0.4365], ["N", 0.0, 0.0, 0.4365], ["N", 0.1667, 0.3333, 0.4365], ["N", 0.3333, 0.6667, 0.4365], ["N", 0.3333, 0.1667, 0.4365], ["N", 0.5, 0.5, 0.4365], ["N", 0.6667, 0.8333, 0.4365], ["N", 0.5, 0.0, 0.4365], ["N", 0.6667, 0.3333, 0.4365], ["N", 0.8333, 0.6667, 0.4365], ["N", 0.8333, 0.1667, 0.4365], ["Ga", 0.0, 0.5, 0.393], ["Ga", 0.1667, 0.8333, 0.393], ["Ga", 0.0, 0.0, 0.393], ["Ga", 0.1667, 0.3333, 0.393], ["Ga", 0.3333, 0.6667, 0.393], ["Ga", 0.3333, 0.1667, 0.393], ["Ga", 0.5, 0.5, 0.393], ["Ga", 0.6667, 0.8333, 0.393], ["Ga", 0.5, 0.0, 0.393], ["Ga", 0.6667, 0.3333, 0.393], ["Ga", 0.8333, 0.6667, 0.393], ["Ga", 0.8333, 0.1667, 0.393], ["N", 0.1667, 0.6667, 0.3787], ["N", 0.3333, 1.0, 0.3787], ["N", 0.1667, 0.1667, 0.3787], ["N", 0.3333, 0.5, 0.3787], ["N", 0.5, 0.8333, 0.3787], ["N", 0.5, 0.3333, 0.3787], ["N", 0.6667, 0.6667, 0.3787], ["N", 0.8333, 1.0, 0.3787], ["N", 0.6667, 0.1667, 0.3787], ["N", 0.8333, 0.5, 0.3787], ["N", 0.0, 0.8333, 0.3787], ["N", 1.0, 0.3333, 0.3787], ["H", 0.3333, 1.0, 0.356], ["H", 0.1667, 0.1667, 0.356], ["H", 0.3333, 0.5, 0.356], ["H", 0.5, 0.8333, 0.356], ["H", 0.6667, 0.6667, 0.356], ["H", 0.6667, 0.1667, 0.356], ["H", 0.8333, 0.5, 0.356], ["H", 0.0, 0.8333, 0.356], ["H", 1.0, 0.3333, 0.356], ["Ga", 0.0004, 0.5026, 0.0074], ["Ga", 0.1667, 0.8409, 0.9983], ["Ga", 0.9997, 0.003, 0.0031], ["Ga", 0.1719, 0.3364, 0.9991], ["Ga", 0.3374, 0.6698, 0.9987], ["Ga", 0.3428, 0.1735, 0.9996], ["Ga", 0.5073, 0.5064, 0.9987], ["Ga", 0.6687, 0.8398, 0.0012], ["Ga", 0.4968, 0.0009, 0.0004], ["Ga", 0.6591, 0.3335, 0.995], ["Ga", 0.8374, 0.6729, 0.0027], ["Ga", 0.8365, 0.168, 0.0008], ["N", 0.1692, 0.6717, 0.0126], ["N", 0.3318, 0.0007, 0.0151], ["N", 0.172, 0.1709, 0.0139], ["N", 0.338, 0.5032, 0.0129], ["N", 0.4989, 0.8346, 0.0151], ["N", 0.5073, 0.3443, 0.0147], ["N", 0.6696, 0.6724, 0.0143], ["N", 0.8329, 0.003, 0.0163], ["N", 0.6679, 0.1721, 0.0116], ["N", 0.8315, 0.5003, 0.0139], ["N", 0.0022, 0.8367, 0.0155], ["N", 0.0055, 0.338, 0.0148], ["Ga", 0.1695, 0.6698, 0.0578], ["Ga", 0.3331, 0.0002, 0.0577], ["Ga", 0.1686, 0.1677, 0.0575], ["Ga", 0.3346, 0.5005, 0.057], ["Ga", 0.4999, 0.8336, 0.0578], ["Ga", 0.5015, 0.335, 0.0574], ["Ga", 0.666, 0.6671, 0.0578], ["Ga", 0.8327, 0.9997, 0.0587], ["Ga", 0.6663, 0.1679, 0.0566], ["Ga", 0.8306, 0.4989, 0.0581], ["Ga", 0.0011, 0.8339, 0.0584], ["Ga", 0.0011, 0.3323, 0.0586], ["N", 0.0, 0.5, 0.072], ["N", 0.1667, 0.8333, 0.072], ["N", 0.0, 0.0, 0.072], ["N", 0.1667, 0.3333, 0.072], ["N", 0.3333, 0.6667, 0.072], ["N", 0.3333, 0.1667, 0.072], ["N", 0.5, 0.5, 0.072], ["N", 0.6667, 0.8333, 0.072], ["N", 0.5, 0.0, 0.072], ["N", 0.6667, 0.3333, 0.072], ["N", 0.8333, 0.6667, 0.072], ["N", 0.8333, 0.1667, 0.072], ["Ga", 0.0, 0.5, 0.1155], ["Ga", 0.1667, 0.8333, 0.1155], ["Ga", 0.0, 0.0, 0.1155], ["Ga", 0.1667, 0.3333, 0.1155], ["Ga", 0.3333, 0.6667, 0.1155], ["Ga", 0.3333, 0.1667, 0.1155], ["Ga", 0.5, 0.5, 0.1155], ["Ga", 0.6667, 0.8333, 0.1155], ["Ga", 0.5, 0.0, 0.1155], ["Ga", 0.6667, 0.3333, 0.1155], ["Ga", 0.8333, 0.6667, 0.1155], ["Ga", 0.8333, 0.1667, 0.1155], ["N", 0.1667, 0.6667, 0.1298], ["N", 0.3333, 1.0, 0.1298], ["N", 0.1667, 0.1667, 0.1298], ["N", 0.3333, 0.5, 0.1298], ["N", 0.5, 0.8333, 0.1298], ["N", 0.5, 0.3333, 0.1298], ["N", 0.6667, 0.6667, 0.1298], ["N", 0.8333, 1.0, 0.1298], ["N", 0.6667, 0.1667, 0.1298], ["N", 0.8333, 0.5, 0.1298], ["N", 0.0, 0.8333, 0.1298], ["N", 1.0, 0.3333, 0.1298], ["Ga", 0.1667, 0.6667, 0.1733], ["Ga", 0.3333, 1.0, 0.1733], ["Ga", 0.1667, 0.1667, 0.1733], ["Ga", 0.3333, 0.5, 0.1733], ["Ga", 0.5, 0.8333, 0.1733], ["Ga", 0.5, 0.3333, 0.1733], ["Ga", 0.6667, 0.6667, 0.1733], ["Ga", 0.8333, 1.0, 0.1733], ["Ga", 0.6667, 0.1667, 0.1733], ["Ga", 0.8333, 0.5, 0.1733], ["Ga", 0.0, 0.8333, 0.1733], ["Ga", 1.0, 0.3333, 0.1733], ["N", 0.0, 0.5, 0.1875], ["N", 0.1667, 0.8333, 0.1875], ["N", 0.0, 0.0, 0.1875], ["N", 0.1667, 0.3333, 0.1875], ["N", 0.3333, 0.6667, 0.1875], ["N", 0.3333, 0.1667, 0.1875], ["N", 0.5, 0.5, 0.1875], ["N", 0.6667, 0.8333, 0.1875], ["N", 0.5, 0.0, 0.1875], ["N", 0.6667, 0.3333, 0.1875], ["N", 0.8333, 0.6667, 0.1875], ["N", 0.8333, 0.1667, 0.1875], ["Ga", 0.0, 0.5, 0.231], ["Ga", 0.1667, 0.8333, 0.231], ["Ga", 0.0, 0.0, 0.231], ["Ga", 0.1667, 0.3333, 0.231], ["Ga", 0.3333, 0.6667, 0.231], ["Ga", 0.3333, 0.1667, 0.231], ["Ga", 0.5, 0.5, 0.231], ["Ga", 0.6667, 0.8333, 0.231], ["Ga", 0.5, 0.0, 0.231], ["Ga", 0.6667, 0.3333, 0.231], ["Ga", 0.8333, 0.6667, 0.231], ["Ga", 0.8333, 0.1667, 0.231], ["N", 0.1667, 0.6667, 0.2453], ["N", 0.3333, 1.0, 0.2453], ["N", 0.1667, 0.1667, 0.2453], ["N", 0.3333, 0.5, 0.2453], ["N", 0.5, 0.8333, 0.2453], ["N", 0.5, 0.3333, 0.2453], ["N", 0.6667, 0.6667, 0.2453], ["N", 0.8333, 1.0, 0.2453], ["N", 0.6667, 0.1667, 0.2453], ["N", 0.8333, 0.5, 0.2453], ["N", 0.0, 0.8333, 0.2453], ["N", 1.0, 0.3333, 0.2453], ["H", 0.3333, 1.0, 0.268], ["H", 0.1667, 0.1667, 0.268], ["H", 0.3333, 0.5, 0.268], ["H", 0.5, 0.8333, 0.268], ["H", 0.6667, 0.6667, 0.268], ["H", 0.6667, 0.1667, 0.268], ["H", 0.8333, 0.5, 0.268], ["H", 0.0, 0.8333, 0.268], ["H", 1.0, 0.3333, 0.268], ["Ta", 0.4375, 0.732, 0.8258], ["Lu", 0.879, 0.6647, 0.8602], ["O", 0.647, 0.3649, 0.6621], ["O", 0.5116, 0.6938, 0.91], ["O", 0.892, 0.18, 0.9626], ["O", 0.8241, 0.5103, 0.9031], ["O", 0.5077, 0.5976, 0.8194], ["O", 0.287, 0.6664, 0.6645], ["O", 0.9177, 0.2456, 0.9109], ["O", 0.6011, 0.1994, 0.8384], ["O", 0.1694, 0.0814, 0.9243], ["Lu", 0.2716, 0.192, 0.8856], ["O", 0.7857, 0.7978, 0.8452], ["Ta", 0.2059, 0.8316, 0.8168], ["O", 0.2978, 0.0231, 0.8192], ["O", 0.8847, 0.3313, 0.861], ["Lu", 0.0194, 0.4458, 0.8159], ["O", 0.6613, 0.592, 0.7136], ["O", 0.9202, 0.9963, 0.794], ["O", 0.1333, 0.8268, 0.7774], ["O", 0.5513, 0.5245, 0.9567], ["O", 0.5881, 0.8666, 0.8505], ["Ta", 0.2, 0.7128, 0.8837], ["O", 0.1516, 0.5507, 0.9036], ["O", 0.9422, 0.275, 0.7823], ["O", 0.9145, 0.0127, 0.9072], ["O", 0.4448, 0.3438, 0.7198], ["Lu", 0.8751, 0.3696, 0.7491], ["O", 0.6942, 0.3404, 0.7207], ["O", 0.1136, 0.6447, 0.843], ["Lu", 0.8101, 0.5195, 0.6884], ["O", 0.4685, 0.9585, 0.9605], ["O", 0.3227, 0.0248, 0.7129], ["O", 0.3499, 0.8373, 0.909], ["O", 0.9552, 0.2534, 0.7205], ["O", 0.0142, 0.0168, 0.6645], ["O", 0.0391, 0.8343, 0.7171], ["O", 0.1781, 0.3297, 0.9575], ["O", 0.1453, 0.2867, 0.9011], ["Ta", 0.7124, 0.7786, 0.6936], ["Lu", 0.7167, 0.8572, 0.8894], ["O", 0.9834, 0.5374, 0.7163], ["O", 0.3666, 0.6043, 0.8608], ["Ta", 0.1647, 0.0075, 0.6936], ["O", 0.4995, 0.0329, 0.6664], ["Lu", 0.1222, 0.0522, 0.8168], ["O", 0.2046, 0.2386, 0.7849], ["O", 0.6513, 0.8317, 0.6614], ["O", 0.4234, 0.1909, 0.964], ["O", 0.0677, 0.7665, 0.8929], ["Lu", 0.1182, 0.499, 0.6879], ["Ta", 0.0161, 0.1595, 0.9374], ["O", 0.4352, 0.5156, 0.7595], ["Ta", 0.5082, 0.8337, 0.9362], ["Lu", 0.3433, 0.8529, 0.6888], ["O", 0.6392, 0.2161, 0.9003], ["Lu", 0.6296, 0.4477, 0.7515], ["O", 0.1742, 0.864, 0.6658], ["O", 0.3476, 0.3374, 0.8407], ["O", 0.7142, 0.3385, 0.7817], ["O", 0.5192, 0.3823, 0.7958], ["Ta", 0.8203, 0.3377, 0.8985], ["O", 0.8288, 0.0705, 0.8489], ["O", 0.2618, 0.4839, 0.719], ["Lu", 0.9969, 0.8661, 0.9295], ["O", 0.0425, 0.8331, 0.8314], ["Ta", 0.361, 0.4186, 0.7951], ["O", 0.979, 0.0002, 0.9628], ["O", 0.1087, 0.3101, 0.6662], ["O", 0.529, 0.7154, 0.7118], ["O", 0.9566, 0.4932, 0.661], ["O", 0.3465, 0.8374, 0.8498], ["O", 0.1005, 0.3409, 0.8417], ["O", 0.7792, 0.7076, 0.9056], ["Lu", 0.5056, 0.2118, 0.692], ["O", 0.6243, 0.9706, 0.9074], ["O", 0.827, 0.1359, 0.6633], ["O", 0.1069, 0.1207, 0.7164], ["O", 0.3668, 0.0735, 0.8887], ["O", 0.6386, 0.4956, 0.8527], ["Ta", 0.7648, 0.9216, 0.821], ["O", 0.426, 0.4158, 0.8983], ["Ta", 0.4392, 0.5057, 0.7079], ["Ta", 0.6604, 0.365, 0.8199], ["O", 0.8086, 0.701, 0.6665], ["O", 0.0855, 0.1045, 0.8581], ["O", 0.0703, 0.5548, 0.7707], ["O", 0.3496, 0.6604, 0.9576], ["O", 0.2338, 0.735, 0.7273], ["Ta", 0.9974, 0.2173, 0.8699], ["O", 0.3064, 0.1566, 0.6663], ["O", 0.8533, 0.6018, 0.7543], ["O", 0.6526, 0.8496, 0.9608], ["O", 0.8484, 0.6858, 0.9606], ["O", 0.3392, 0.7772, 0.7957], ["Ta", 0.4696, 0.4999, 0.8603], ["O", 0.7177, 0.4003, 0.9556], ["O", 0.8296, 0.9545, 0.7106], ["O", 0.1527, 0.8583, 0.9581], ["O", 0.4527, 0.4977, 0.667], ["Lu", 0.0121, 0.1602, 0.7589], ["Ta", 0.7108, 0.5503, 0.9363], ["Lu", 0.3353, 0.0221, 0.9355], ["O", 0.6047, 0.8402, 0.7968], ["Lu", 0.2875, 0.6245, 0.7577], ["O", 0.8483, 0.5034, 0.8273], ["Ta", 0.0442, 0.7042, 0.7445], ["Lu", 0.3029, 0.498, 0.9238], ["O", 0.2644, 0.5207, 0.8017], ["Ta", 0.9641, 0.1434, 0.6878], ["Lu", 0.5185, 0.0319, 0.8722]]}, "structure_after_r2scan": {"lattice_angstrom": [[9.567, 5.524, 0.0], [-9.567, 5.524, 0.0], [0.0, 0.0, 44.964]], "sites_fractional": [["Ga", 0.9916, 0.5006, 0.6213], ["Ga", 0.1652, 0.8343, 0.6239], ["Ga", 0.9982, 0.999, 0.6226], ["Ga", 0.1576, 0.3295, 0.6245], ["Ga", 0.3258, 0.6654, 0.6235], ["Ga", 0.3277, 0.1648, 0.625], ["Ga", 0.4911, 0.4974, 0.6253], ["Ga", 0.6605, 0.833, 0.6211], ["Ga", 0.5003, 0.0061, 0.6252], ["Ga", 0.6624, 0.3368, 0.6222], ["Ga", 0.8263, 0.6723, 0.6243], ["Ga", 0.829, 0.1645, 0.623], ["N", 0.1614, 0.6679, 0.6088], ["N", 0.3319, 0.0017, 0.6097], ["N", 0.1638, 0.1678, 0.6097], ["N", 0.3252, 0.4973, 0.6105], ["N", 0.4933, 0.8351, 0.6099], ["N", 0.4914, 0.3325, 0.61], ["N", 0.657, 0.6627, 0.6095], ["N", 0.8312, 0.9982, 0.6087], ["N", 0.6658, 0.1696, 0.6096], ["N", 0.8265, 0.5061, 0.6088], ["N", 0.9973, 0.8326, 0.6098], ["N", 0.9945, 0.3324, 0.6091], ["Ga", 0.1664, 0.6675, 0.566], ["Ga", 0.3335, 0.0005, 0.5667], ["Ga", 0.1672, 0.1674, 0.5664], ["Ga", 0.3323, 0.4994, 0.5668], ["Ga", 0.4984, 0.8339, 0.5664], ["Ga", 0.4981, 0.3332, 0.5666], ["Ga", 0.6653, 0.6651, 0.5663], ["Ga", 0.8336, 0.0001, 0.5657], ["Ga", 0.6664, 0.1667, 0.5663], ["Ga", 0.8323, 0.5012, 0.5659], ["Ga", 0.9998, 0.8327, 0.5663], ["Ga", 0.9997, 0.333, 0.5661], ["N", 0.0, 0.5, 0.552], ["N", 0.1667, 0.8333, 0.552], ["N", 0.0, 0.0, 0.552], ["N", 0.1667, 0.3333, 0.552], ["N", 0.3333, 0.6667, 0.552], ["N", 0.3333, 0.1667, 0.552], ["N", 0.5, 0.5, 0.552], ["N", 0.6667, 0.8333, 0.552], ["N", 0.5, 0.0, 0.552], ["N", 0.6667, 0.3333, 0.552], ["N", 0.8333, 0.6667, 0.552], ["N", 0.8333, 0.1667, 0.552], ["Ga", 0.0, 0.5, 0.5085], ["Ga", 0.1667, 0.8333, 0.5085], ["Ga", 0.0, 0.0, 0.5085], ["Ga", 0.1667, 0.3333, 0.5085], ["Ga", 0.3333, 0.6667, 0.5085], ["Ga", 0.3333, 0.1667, 0.5085], ["Ga", 0.5, 0.5, 0.5085], ["Ga", 0.6667, 0.8333, 0.5085], ["Ga", 0.5, 0.0, 0.5085], ["Ga", 0.6667, 0.3333, 0.5085], ["Ga", 0.8333, 0.6667, 0.5085], ["Ga", 0.8333, 0.1667, 0.5085], ["N", 0.1667, 0.6667, 0.4942], ["N", 0.3333, 1.0, 0.4942], ["N", 0.1667, 0.1667, 0.4942], ["N", 0.3333, 0.5, 0.4942], ["N", 0.5, 0.8333, 0.4942], ["N", 0.5, 0.3333, 0.4942], ["N", 0.6667, 0.6667, 0.4942], ["N", 0.8333, 1.0, 0.4942], ["N", 0.6667, 0.1667, 0.4942], ["N", 0.8333, 0.5, 0.4942], ["N", 0.0, 0.8333, 0.4942], ["N", 1.0, 0.3333, 0.4942], ["Ga", 0.1667, 0.6667, 0.4507], ["Ga", 0.3333, 1.0, 0.4507], ["Ga", 0.1667, 0.1667, 0.4507], ["Ga", 0.3333, 0.5, 0.4507], ["Ga", 0.5, 0.8333, 0.4507], ["Ga", 0.5, 0.3333, 0.4507], ["Ga", 0.6667, 0.6667, 0.4507], ["Ga", 0.8333, 1.0, 0.4507], ["Ga", 0.6667, 0.1667, 0.4507], ["Ga", 0.8333, 0.5, 0.4507], ["Ga", 0.0, 0.8333, 0.4507], ["Ga", 1.0, 0.3333, 0.4507], ["N", 0.0, 0.5, 0.4365], ["N", 0.1667, 0.8333, 0.4365], ["N", 0.0, 0.0, 0.4365], ["N", 0.1667, 0.3333, 0.4365], ["N", 0.3333, 0.6667, 0.4365], ["N", 0.3333, 0.1667, 0.4365], ["N", 0.5, 0.5, 0.4365], ["N", 0.6667, 0.8333, 0.4365], ["N", 0.5, 0.0, 0.4365], ["N", 0.6667, 0.3333, 0.4365], ["N", 0.8333, 0.6667, 0.4365], ["N", 0.8333, 0.1667, 0.4365], ["Ga", 0.0, 0.5, 0.393], ["Ga", 0.1667, 0.8333, 0.393], ["Ga", 0.0, 0.0, 0.393], ["Ga", 0.1667, 0.3333, 0.393], ["Ga", 0.3333, 0.6667, 0.393], ["Ga", 0.3333, 0.1667, 0.393], ["Ga", 0.5, 0.5, 0.393], ["Ga", 0.6667, 0.8333, 0.393], ["Ga", 0.5, 0.0, 0.393], ["Ga", 0.6667, 0.3333, 0.393], ["Ga", 0.8333, 0.6667, 0.393], ["Ga", 0.8333, 0.1667, 0.393], ["N", 0.1667, 0.6667, 0.3787], ["N", 0.3333, 1.0, 0.3787], ["N", 0.1667, 0.1667, 0.3787], ["N", 0.3333, 0.5, 0.3787], ["N", 0.5, 0.8333, 0.3787], ["N", 0.5, 0.3333, 0.3787], ["N", 0.6667, 0.6667, 0.3787], ["N", 0.8333, 1.0, 0.3787], ["N", 0.6667, 0.1667, 0.3787], ["N", 0.8333, 0.5, 0.3787], ["N", 0.0, 0.8333, 0.3787], ["N", 1.0, 0.3333, 0.3787], ["H", 0.3333, 1.0, 0.356], ["H", 0.1667, 0.1667, 0.356], ["H", 0.3333, 0.5, 0.356], ["H", 0.5, 0.8333, 0.356], ["H", 0.6667, 0.6667, 0.356], ["H", 0.6667, 0.1667, 0.356], ["H", 0.8333, 0.5, 0.356], ["H", 0.0, 0.8333, 0.356], ["H", 1.0, 0.3333, 0.356], ["Ga", 0.9994, 0.4984, 0.0067], ["Ga", 0.1731, 0.8379, 0.9986], ["Ga", 0.0023, 0.9989, 0.0024], ["Ga", 0.1763, 0.3337, 0.0002], ["Ga", 0.3404, 0.6651, 0.9986], ["Ga", 0.3487, 0.17, 0.0008], ["Ga", 0.5145, 0.504, 0.999], ["Ga", 0.6724, 0.8366, 0.0019], ["Ga", 0.4995, 0.9942, 0.001], ["Ga", 0.6445, 0.312, 0.992], ["Ga", 0.8417, 0.6675, 0.0028], ["Ga", 0.8387, 0.1643, 0.0009], ["N", 0.1715, 0.6668, 0.0125], ["N", 0.336, 0.9975, 0.0157], ["N", 0.1754, 0.1662, 0.0138], ["N", 0.3432, 0.5002, 0.0132], ["N", 0.5015, 0.8289, 0.0157], ["N", 0.5096, 0.342, 0.0154], ["N", 0.675, 0.67, 0.0144], ["N", 0.8377, 0.0006, 0.0164], ["N", 0.6698, 0.166, 0.012], ["N", 0.8306, 0.4942, 0.0139], ["N", 0.0067, 0.8342, 0.0151], ["N", 0.008, 0.3348, 0.0145], ["Ga", 0.1693, 0.669, 0.0575], ["Ga", 0.3335, 0.9997, 0.058], ["Ga", 0.1688, 0.1667, 0.0575], ["Ga", 0.3356, 0.5004, 0.057], ["Ga", 0.5, 0.833, 0.0581], ["Ga", 0.5023, 0.3352, 0.0577], ["Ga", 0.6668, 0.6667, 0.0578], ["Ga", 0.8333, 0.9997, 0.0587], ["Ga", 0.6666, 0.168, 0.0564], ["Ga", 0.8301, 0.4978, 0.0575], ["Ga", 0.0014, 0.8336, 0.0581], ["Ga", 0.0011, 0.3322, 0.0584], ["N", 0.0, 0.5, 0.072], ["N", 0.1667, 0.8333, 0.072], ["N", 0.0, 0.0, 0.072], ["N", 0.1667, 0.3333, 0.072], ["N", 0.3333, 0.6667, 0.072], ["N", 0.3333, 0.1667, 0.072], ["N", 0.5, 0.5, 0.072], ["N", 0.6667, 0.8333, 0.072], ["N", 0.5, 0.0, 0.072], ["N", 0.6667, 0.3333, 0.072], ["N", 0.8333, 0.6667, 0.072], ["N", 0.8333, 0.1667, 0.072], ["Ga", 0.0, 0.5, 0.1155], ["Ga", 0.1667, 0.8333, 0.1155], ["Ga", 0.0, 0.0, 0.1155], ["Ga", 0.1667, 0.3333, 0.1155], ["Ga", 0.3333, 0.6667, 0.1155], ["Ga", 0.3333, 0.1667, 0.1155], ["Ga", 0.5, 0.5, 0.1155], ["Ga", 0.6667, 0.8333, 0.1155], ["Ga", 0.5, 0.0, 0.1155], ["Ga", 0.6667, 0.3333, 0.1155], ["Ga", 0.8333, 0.6667, 0.1155], ["Ga", 0.8333, 0.1667, 0.1155], ["N", 0.1667, 0.6667, 0.1298], ["N", 0.3333, 1.0, 0.1298], ["N", 0.1667, 0.1667, 0.1298], ["N", 0.3333, 0.5, 0.1298], ["N", 0.5, 0.8333, 0.1298], ["N", 0.5, 0.3333, 0.1298], ["N", 0.6667, 0.6667, 0.1298], ["N", 0.8333, 1.0, 0.1298], ["N", 0.6667, 0.1667, 0.1298], ["N", 0.8333, 0.5, 0.1298], ["N", 0.0, 0.8333, 0.1298], ["N", 1.0, 0.3333, 0.1298], ["Ga", 0.1667, 0.6667, 0.1733], ["Ga", 0.3333, 1.0, 0.1733], ["Ga", 0.1667, 0.1667, 0.1733], ["Ga", 0.3333, 0.5, 0.1733], ["Ga", 0.5, 0.8333, 0.1733], ["Ga", 0.5, 0.3333, 0.1733], ["Ga", 0.6667, 0.6667, 0.1733], ["Ga", 0.8333, 1.0, 0.1733], ["Ga", 0.6667, 0.1667, 0.1733], ["Ga", 0.8333, 0.5, 0.1733], ["Ga", 0.0, 0.8333, 0.1733], ["Ga", 1.0, 0.3333, 0.1733], ["N", 0.0, 0.5, 0.1875], ["N", 0.1667, 0.8333, 0.1875], ["N", 0.0, 0.0, 0.1875], ["N", 0.1667, 0.3333, 0.1875], ["N", 0.3333, 0.6667, 0.1875], ["N", 0.3333, 0.1667, 0.1875], ["N", 0.5, 0.5, 0.1875], ["N", 0.6667, 0.8333, 0.1875], ["N", 0.5, 0.0, 0.1875], ["N", 0.6667, 0.3333, 0.1875], ["N", 0.8333, 0.6667, 0.1875], ["N", 0.8333, 0.1667, 0.1875], ["Ga", 0.0, 0.5, 0.231], ["Ga", 0.1667, 0.8333, 0.231], ["Ga", 0.0, 0.0, 0.231], ["Ga", 0.1667, 0.3333, 0.231], ["Ga", 0.3333, 0.6667, 0.231], ["Ga", 0.3333, 0.1667, 0.231], ["Ga", 0.5, 0.5, 0.231], ["Ga", 0.6667, 0.8333, 0.231], ["Ga", 0.5, 0.0, 0.231], ["Ga", 0.6667, 0.3333, 0.231], ["Ga", 0.8333, 0.6667, 0.231], ["Ga", 0.8333, 0.1667, 0.231], ["N", 0.1667, 0.6667, 0.2453], ["N", 0.3333, 1.0, 0.2453], ["N", 0.1667, 0.1667, 0.2453], ["N", 0.3333, 0.5, 0.2453], ["N", 0.5, 0.8333, 0.2453], ["N", 0.5, 0.3333, 0.2453], ["N", 0.6667, 0.6667, 0.2453], ["N", 0.8333, 1.0, 0.2453], ["N", 0.6667, 0.1667, 0.2453], ["N", 0.8333, 0.5, 0.2453], ["N", 0.0, 0.8333, 0.2453], ["N", 1.0, 0.3333, 0.2453], ["H", 0.3333, 1.0, 0.268], ["H", 0.1667, 0.1667, 0.268], ["H", 0.3333, 0.5, 0.268], ["H", 0.5, 0.8333, 0.268], ["H", 0.6667, 0.6667, 0.268], ["H", 0.6667, 0.1667, 0.268], ["H", 0.8333, 0.5, 0.268], ["H", 0.0, 0.8333, 0.268], ["H", 1.0, 0.3333, 0.268], ["Ta", 0.4747, 0.7493, 0.8268], ["Lu", 0.9, 0.6573, 0.8601], ["O", 0.6541, 0.3528, 0.6622], ["O", 0.5263, 0.683, 0.9121], ["O", 0.8854, 0.1678, 0.9622], ["O", 0.7975, 0.4661, 0.9013], ["O", 0.5056, 0.5912, 0.8163], ["O", 0.2955, 0.6588, 0.6639], ["O", 0.9568, 0.2851, 0.9158], ["O", 0.5984, 0.1959, 0.8382], ["O", 0.1892, 0.0745, 0.9241], ["Lu", 0.276, 0.1868, 0.8843], ["O", 0.8142, 0.8033, 0.8477], ["Ta", 0.2271, 0.8269, 0.8156], ["O", 0.3156, 0.0174, 0.8169], ["O", 0.7904, 0.2147, 0.8765], ["Lu", 0.0348, 0.4375, 0.8128], ["O", 0.6716, 0.5841, 0.7134], ["O", 0.9451, 0.9794, 0.7924], ["O", 0.1555, 0.8131, 0.7761], ["O", 0.5734, 0.5093, 0.9575], ["O", 0.624, 0.8777, 0.8524], ["Ta", 0.2255, 0.7135, 0.8827], ["O", 0.1895, 0.5597, 0.9034], ["O", 0.9571, 0.2602, 0.7816], ["O", 0.9216, 0.0281, 0.9053], ["O", 0.4572, 0.3345, 0.7194], ["Lu", 0.8833, 0.3509, 0.7483], ["O", 0.7027, 0.3298, 0.7214], ["O", 0.142, 0.6465, 0.8422], ["Lu", 0.8153, 0.5106, 0.6878], ["O", 0.4773, 0.9469, 0.9617], ["O", 0.3316, 0.0132, 0.7127], ["O", 0.3722, 0.845, 0.9085], ["O", 0.9653, 0.2414, 0.7203], ["O", 0.0233, 0.0094, 0.6639], ["O", 0.0492, 0.8235, 0.7163], ["O", 0.1848, 0.3222, 0.959], ["O", 0.1533, 0.2767, 0.9029], ["Ta", 0.7186, 0.7703, 0.6934], ["Lu", 0.7286, 0.8411, 0.8914], ["O", 0.9822, 0.5239, 0.7166], ["O", 0.3972, 0.615, 0.8607], ["Ta", 0.1741, 0.9969, 0.6931], ["O", 0.5077, 0.0246, 0.666], ["Lu", 0.1407, 0.0476, 0.8175], ["O", 0.2232, 0.2166, 0.7828], ["O", 0.6572, 0.8251, 0.6614], ["O", 0.4606, 0.1927, 0.9681], ["O", 0.0805, 0.7499, 0.8934], ["Lu", 0.1288, 0.4967, 0.6889], ["Ta", 0.0243, 0.1612, 0.9383], ["O", 0.4495, 0.5071, 0.7582], ["Ta", 0.519, 0.8259, 0.9371], ["Lu", 0.3537, 0.8433, 0.6886], ["O", 0.6007, 0.1663, 0.9178], ["Lu", 0.6439, 0.4435, 0.7517], ["O", 0.184, 0.856, 0.6651], ["O", 0.3527, 0.3315, 0.8384], ["O", 0.7397, 0.3399, 0.7828], ["O", 0.5387, 0.3815, 0.7956], ["Ta", 0.7846, 0.2937, 0.9134], ["O", 0.8624, 0.0936, 0.8399], ["O", 0.2695, 0.4686, 0.7187], ["Lu", 0.0271, 0.8631, 0.9306], ["O", 0.0626, 0.8259, 0.8309], ["Ta", 0.369, 0.402, 0.7929], ["O", 0.9882, 0.9958, 0.9618], ["O", 0.1164, 0.3056, 0.6661], ["O", 0.5358, 0.7052, 0.7119], ["O", 0.97, 0.4943, 0.6611], ["O", 0.377, 0.8452, 0.849], ["O", 0.0772, 0.3653, 0.8528], ["O", 0.8059, 0.7006, 0.9069], ["Lu", 0.5149, 0.2012, 0.6926], ["O", 0.6433, 0.9592, 0.9093], ["O", 0.836, 0.1315, 0.6631], ["O", 0.1173, 0.1111, 0.7155], ["O", 0.3803, 0.0753, 0.8856], ["O", 0.6551, 0.503, 0.8498], ["Ta", 0.798, 0.9253, 0.8209], ["O", 0.435, 0.4101, 0.8954], ["Ta", 0.4486, 0.4947, 0.7077], ["Ta", 0.678, 0.3625, 0.8204], ["O", 0.8131, 0.6925, 0.6659], ["O", 0.093, 0.1141, 0.8566], ["O", 0.0761, 0.5421, 0.7692], ["O", 0.3591, 0.6499, 0.9581], ["O", 0.2374, 0.7101, 0.725], ["Ta", 0.9837, 0.2088, 0.8739], ["O", 0.3167, 0.1487, 0.6662], ["O", 0.8639, 0.606, 0.7561], ["O", 0.6626, 0.8392, 0.9617], ["O", 0.8717, 0.6752, 0.961], ["O", 0.3559, 0.7571, 0.796], ["Ta", 0.4802, 0.4944, 0.8575], ["O", 0.7507, 0.3892, 0.9548], ["O", 0.8375, 0.9465, 0.7098], ["O", 0.1798, 0.8635, 0.9585], ["O", 0.4623, 0.4917, 0.6666], ["Lu", 0.029, 0.146, 0.7581], ["Ta", 0.7334, 0.5442, 0.9361], ["Lu", 0.3707, 0.0347, 0.9338], ["O", 0.6335, 0.8498, 0.7979], ["Lu", 0.2955, 0.608, 0.7575], ["O", 0.8679, 0.4785, 0.833], ["Ta", 0.0499, 0.6916, 0.7441], ["Lu", 0.3168, 0.4883, 0.9239], ["O", 0.244, 0.4698, 0.7975], ["Ta", 0.9732, 0.1355, 0.6871], ["Lu", 0.5478, 0.0406, 0.8738]]}, "definitions": "The barrier for holes is the channel's valence edge less the insulator's, and that for electrons is the insulator's conduction edge less the channel's. By our own rule, the glass's valence edge passes over one filled level for every 20 anions, which in oxides usually puts it 0.2 to 0.7 eV under the highest, and with nitrogen can put it further. Its conduction edge passes over up to as many empty levels that are spread over fewer than ten atoms.", "run_times": ["r²SCAN and HSE06 on the channel's crystal (4 atoms): 11 s on 16 vCPUs (Intel Xeon).", "melt, quench and vibrations of the glass with PET-MAD, 6 runs (96 atoms): 1,146 to 2,656 s each on 4 vCPUs (AMD EPYC, Intel Xeon).", "r²SCAN relaxation of the glass in the DFT code, 6 runs (96 atoms): 163 to 670 s each on 16 vCPUs (AMD EPYC, Intel Xeon).", "levels of the glass in the DFT code, once with HSE06 and twice with dielectric-dependent PBE0, 6 runs (96 atoms): 315 to 1,113 s each on 16 vCPUs (AMD EPYC, Intel Xeon).", "melt and quench of the insulator on the channel with PET-MAD, 10 runs (279 atoms): 763 to 3,593 s each on 16 vCPUs (AMD EPYC, Intel Xeon).", "r²SCAN relaxation of the stack in the DFT code, 10 runs (369 atoms): 353 to 608 s each on 16 vCPUs (AMD EPYC, Intel Xeon)."]}